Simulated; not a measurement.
{"formula": "Rb3PtP2", "space_group": "C2/c", "property": "optical response and colour of a metal", "method": {"name": "r²SCAN+rVV10", "program": "dft", "known_error": "In our tests on 21 metals, its reflectance near 633 nm missed the measured one by 4 percentage points in the median, but by 19 to 28 in copper, TiN and AuAl₂, and in an earlier test by 38 in VN."}, "notes": ["The spectrum is that of independent particles, without local fields or spin–orbit coupling. The free electrons' damping isn't calculated, but taken as 0.1 eV. The transitions between bands are smeared by 0.1 eV, and their lifetimes, which would smooth peaks and dips, are left out.", "A reflectance is a flat surface's at normal incidence, and the colour is that of its mirror reflection in daylight. They and ε are means over polarisations. The film is free-standing and has that mean ε, and the sunlight is AM1.5G. The sphere is far smaller than the wavelength, and a value for a range is a mean over photon energy.", "The lowest plasmon is taken as the first energy at which ε₁ rises through zero with an ε₂ under 2, or under 5 if that zero is sharp. The strongest peak of energy loss can lie far higher."], "caution": "Some of these results are doubtful; see the notes after them.", "structure": {"cell": {"a": 10.055, "b": 10.011, "c": 7.414, "beta": 91.75}, "sites": [["Rb", "4e", 0, 0.1101, 0.25], ["Rb", "8f", 0.1706, 0.4367, 0.481], ["Pt", "4e", 0, 0.7681, 0.25], ["P", "8f", 0.2127, 0.2363, 0.8606]], "relaxed_in": "r²SCAN+rVV10", "starting_structure": "a calculated one from the Alexandria database"}, "values": {"unscreened_plasma_energy_of_free_electrons_eV": 1.95, "least_unscreened_plasma_energy_over_polarisations_eV": 0.2, "polarisation_of_plasmon_and_onset": "in the direction in which the crystal conducts best", "lowest_plasmon_eV": 1.06, "interband_onset_eV": null, "width_of_clear_window_above_plasmon_eV": 0.0, "reflectance_percent": {"450 nm": 27, "550 nm": 26, "633 nm": 25, "650 nm": 25}, "permittivity_at_633_nm": {"ε1": 6.0, "ε2": 4.8}, "interband_ε2": {"0.5 eV": 0.85, "0.75 eV": 0.18, "1 eV": 0.52, "1.25 eV": 1.2, "1.5 eV": 3.6, "2 eV": 4.9, "3 eV": 4.0, "5 eV": 4.3}, "colour_CIELAB": {"L*": 58, "a*": 1, "b*": -1, "C*": 1}, "sunlight_absorbed_by_an_opaque_piece_percent": 74, "daylight_through_a_10_nm_film_percent": 62, "width_of_hyperbolic_range_eV": 0.7, "absorption_of_a_small_sphere_in_water_um2_per_um3": {"400 to 700 nm": 9.1, "700 to 1350 nm": 4.6}, "mean_interband_ε2_from_800_to_2500_nm": 1.1}, "ground_state": {"method": "r²SCAN+rVV10", "program": "dft", "energy_above_hull_meV_per_atom": 53, "magnetic_order": "none"}, "notes_on_the_results": {"notes": ["The free electrons' plasma energy is 1.95 eV (3.4 at 38° from a, 0.4 at 36° from c and 0.2 along b). The plasmon is given for light polarised in the direction in which the crystal conducts best. With the transitions between bands, the lowest plasmon lies at 1.06 eV, where that polarisation's ε₁ rises through zero and ε₂, with the free electrons' part, is 2.1. With such a loss a zero counts only if its width is under a fifth of its energy, and this one's width is 0.13 eV, which depends on the assumed damping.", "Up to 8 eV, the mean ε₂ of the transitions between bands has local peaks of 5.0 at 2.1 eV and 6.2 at 4.0 eV. For light polarised in the direction in which the crystal conducts best, the ε₂ of the transitions between bands is already over 1 at 0.3 eV, the lowest energy that is looked at, so no onset is given. But it falls under 1 higher up. Counting only energies below 5 eV, it stays there longest from 0.61 eV, and that stretch ends at 1.03 eV. It is over 1 at the plasmon, so no clear window, in which it would stay under 1, opens there.", "At 633 nm, by axis, ε is 4.0 + 6.9i at 15° from c, 5.6 + 0.64i along b and 8.5 + 6.9i at 13° from a. Depending on the polarisation, the reflectance runs from 17 to 40%, a contrast of 23 points.", "Between 0.5 and 5 eV, a small sphere of it in water absorbs with its most prominent peak at 0.97 eV, where its cross-section for each volume is 19 μm² per μm³ and ε is −3.4 + 1.9i for the polarisation that absorbs most. By 5 eV that cross-section has risen further, to 61. The sphere's plasmon needs ε₁ near −3.5 and a small ε₂.", "From 0.3 eV, the lowest energy that is looked at, to 1.00 eV the crystal is hyperbolic: ε₁ is negative for one polarisation and positive for another, and in both larger in size than ε₂. The loss matters least at 0.68 eV, where ε is −22 + 4.1i at 38° from a and 5.4 + 0.07i at 37° from c. Its upper end is set by the negative ε₁, and just beyond it ε is −1.8 + 1.9i at 41° from a.", "Its free electrons move almost only along one direction. Such a metal often opens a gap by a Peierls distortion, which needs a larger cell or less symmetry than the relaxation allows."]}, "run_times": {"this_property": ["r²SCAN+rVV10 single point with independent-particle optics (12 atoms, 96 k-points, 48-point k-mesh for the optics, 166 bands, k·p interpolation between the k-points): 57 s on 16 vCPUs (Intel Xeon)."]}}